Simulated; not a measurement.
{"formula": "ScIn3F6", "space_group": "Fmmm", "property": "electric field gradients and quadrupole couplings", "method": {"name": "r²SCAN", "program": "dft", "known_error": "In our tests on 74 crystals, 83 quadrupole couplings of various elements lay typically 10% from the measured ones, and within 25% four times in five, though small ones can be far off."}, "notes": ["The gradients are for atoms at rest. Vzz is the tensor's principal value of largest size. A coupling is the size of eQVzz/h, for the isotope's tabulated quadrupole moment Q (Stone, IAEA, INDC(NDS)-0833, 2021). A site's number counts its element's sites in the structure's order.", "Spin–orbit coupling is left out, which can move the gradients at and beside In. In our tests it moved some heavy elements' by next to nothing, and Bi's in Bi₂Se₃ by over half.", "The remaining notes are on the crystal's structure and ground state.", "The gap of a halide in r²SCAN is typically 25 to 35% too narrow, by our tests."], "caution": "Some of these results are doubtful; see the notes after them.", "structure": {"cell": {"a": 7.647, "b": 9.018, "c": 11.025}, "sites": [["Sc", "4a", 0, 0, 0], ["In", "4b", 0, 0, 0.5], ["In", "8f", 0.25, 0.25, 0.25], ["F", "8h", 0, 0.2222, 0], ["F", "16n", 0.1889, 0, 0.1289]], "relaxed_in": "r²SCAN", "starting_structure": "a calculated one from the Alexandria database"}, "values": {"sites": {"Sc": {"Vzz_1e21_V_per_m2": -0.96, "asymmetry": 0.83, "isotope": "45Sc", "quadrupole_coupling_size_MHz": 5.12, "highest_NQR_line_MHz": 1.02}, "In1": {"Vzz_1e21_V_per_m2": 5.12, "asymmetry": 0.96, "Vzz_axis": "along c", "isotope": "115In", "quadrupole_coupling_size_MHz": 95.5, "highest_NQR_line_MHz": 14.7}, "In2": {"Vzz_1e21_V_per_m2": -5.75, "asymmetry": 0.44, "Vzz_axis": "along b", "isotope": "115In", "quadrupole_coupling_size_MHz": 107, "highest_NQR_line_MHz": 17.6}, "F1": {"Vzz_1e21_V_per_m2": 2.36, "asymmetry": 0.62}, "F2": {"Vzz_1e21_V_per_m2": -1.16, "asymmetry": 0.65}}}, "ground_state": {"method": "r²SCAN", "program": "dft", "energy_above_hull_meV_per_atom": 133, "magnetic_order": "none"}, "notes_on_the_results": {"notes": ["By Löwdin's projections, In1's p orbital along the axis of Vzz holds 0.18 electrons, and the two across it 0.23 each on average; In2's p orbital along the axis of Vzz holds 0.24 electrons, and the two across it 0.20 each on average. These counts move charge from anions to cations, so they compare only between sites with like neighbours, and to about 0.03 electron. In our tests an imbalance of under 0.2 electron followed the gradient poorly.", "Where the asymmetry is near 1, Vzz's sign and axis say little."]}, "run_times": {"this_property": ["r²SCAN single point with electric field gradients (10 atoms, 192 k-points): 8 s on 4 vCPUs (AMD EPYC).", "r²SCAN single point (10 atoms, 192 k-points): 25 s on 4 vCPUs (Intel Xeon).", "Together these used 2.2 vCPU-minutes."]}}